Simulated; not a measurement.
{"formula": "Cu2MgTiS4", "space_group": "I-42m", "property": "piezoelectric response", "method": {"name": "r²SCAN, from the Berry phases and stresses of strained cells, the Born charges and the vibrations at Γ, at 0 K", "program": "dft", "known_error": "In our tests of r²SCAN on three crystals like wurtzite, d₃₃ was 2 to 20% from the measured one, and a soft crystal's coefficients, or those whose electrons' and atoms' parts largely cancel, can be much further off."}, "notes": ["The coefficients are the independent ones of one domain, in Voigt's notation, with x along a and y in the plane of a and b. e is for a held strain, and d for a free crystal. Both change sign in the inverted crystal.", "The remaining notes are on the crystal's structure and ground state.", "r²SCAN puts Cu's and Ag's filled d levels too high, so such a compound's gap is typically 0.6 to 1.1 eV too narrow, and can close."], "caution": "Some of these results are doubtful; see the notes after them.", "values": {"largest_longitudinal_e_C_per_m2": 0.15, "largest_longitudinal_d_pC_per_N": 2.4, "largest_shear_d_pC_per_N": 7.4, "size_of_hydrostatic_d_pC_per_N": 0.0, "largest_longitudinal_g_mV_m_per_N": 23.4, "largest_thickness_coupling_k2_percent": 0.2, "largest_shear_thickness_coupling_k2_percent": 0.8, "largest_clamped_film_e31f_C_per_m2": 0.25, "largest_harvesting_figure_GPa": 0.53, "e_C_per_m2": {"e14": -0.07, "e36": -0.25}, "d_pC_per_N": {"d14": -2.6, "d36": -7.4}, "elastic_constants_GPa": {"C11": 99.7, "C12": 71.9, "C13": 66.3, "C33": 93.8, "C44": 26.0, "C66": 33.2}}, "structure": {"cell": {"a": 5.466, "c": 10.481}, "sites": [["Cu", "4d", 0, 0.5, 0.25], ["Mg", "2a", 0, 0, 0], ["Ti", "2b", 0, 0, 0.5], ["S", "8i", 0.2373, 0.2373, 0.3694]], "relaxed_in": "r²SCAN", "starting_structure": "a calculated one from the Alexandria database"}, "ground_state": {"method": "r²SCAN", "program": "dft", "energy_above_hull_meV_per_atom": 45, "magnetic_order": "none"}, "notes_on_the_results": {"notes": ["The longitudinal e is largest in size along (x, y, z) = (0.58, 0.58, 0.58), at −0.15 C/m². Of that, +0.83 comes from the electrons with the atoms held, and −0.98 from the atoms' shifts.", "A plate's most nearly longitudinal thickness vibration has a coupling k² of up to 0.2%, with the plate's normal along (x, y, z) = (0.57, 0.57, 0.59). Along it, the static permittivity with the cell held is 11.7, and the stiffness against stretching is 116 GPa. A shear thickness vibration's k² is up to 0.8%, with the normal along (x, y, z) = (0.70, 0.00, 0.71). Its motion is along (x, y, z) = (0.00, 1.00, 0.00), with an e of 0.16 C/m² in size and a stiffness at zero field of 29.5 GPa. The static permittivity along that normal is 12.0.", "In a film that its substrate holds in the plane, the transverse coefficient e₃₁,f, which is the charge on its faces for a stretch in the plane, is up to 0.25 C/m² in size, with the film's normal along c. With that normal, e₃₁,f is −0.25 C/m² for a stretch along (x, y, z) = (0.71, 0.71, 0.00), against +0.25 for one across that. Of the −0.25, +0.68 comes from the electrons with the atoms held, and −0.93 from the atoms' shifts, to which the vibration at 413 cm⁻¹ (51% S and 48% Ti, by kinetic energy) gives −0.59. The harvesting figure e₃₁,f²/ε is up to 0.53 GPa, with the normal along c, where the film's relative permittivity is 13.0.", "In size, the largest longitudinal d is 2.4 pC/N, along (x, y, z) = (0.58, 0.58, 0.58). The largest voltage coefficient g of a plate with electrodes on its faces, which is d over the free crystal's permittivity, both along its normal, is 23.4 mV m/N, along (x, y, z) = (0.59, 0.59, 0.55). The largest shear coefficient of any cut is 7.4 pC/N in size, with the field along c, and the shear in the plane normal to the field. The crystal isn't polar, so an equal pressure on all sides gives no polarisation.", "The electrons' and the atoms' parts largely cancel, so e and the figures that follow from it are rough."]}, "run_times": {"this_property": ["r²SCAN DFPT Γ-point phonons, permittivity and Born charges with their ground state (8 atoms, 147 k-points, further k-points of its own for the field's response): 55 s on 16 vCPUs (Intel Xeon).", "r²SCAN single point with Berry-phase polarisation, 5 runs (8 atoms, 6×6×6 k-mesh): 10 to 20 s each on 4 vCPUs (Intel Xeon), summing to 80 s.", "Together these used 20 vCPU-minutes."]}}